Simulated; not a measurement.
{"formula": "LiBaSbCl6", "space_group": "P312", "property": "effective masses", "method": {"name": "r²SCAN+rVV10 without spin–orbit coupling or phonons, as the bare bands' conductivity masses, averaged over each edge's carriers at 300 K", "program": "Our DFT code and BoltzTraP2 26.3.1", "known_error": "We have no test on bands as narrow as its holes', whose masses depend strongly on the functional, and whose real carriers often hop as small polarons, while in our tests the electrons' masses of 12 semiconductors were 8% off HSE06's."}, "notes": ["A carrier's mass is the harmonic mean over directions.", "The distance to the next band is the least at one k-point, among the states within 0.1 eV of the edge.", "Spin–orbit coupling on its heavy atoms can change the masses markedly.", "Coordinates of k are in the reciprocal axes of the conventional cell.", "The remaining notes are on the crystal's structure and ground state.", "The gap of a halide in r²SCAN+rVV10 is typically 25 to 35% too narrow, by our tests.", "With spin–orbit coupling a gap in r²SCAN+rVV10 is usually too narrow, so it needn't be nearer the real one than the gap without."], "structure": {"cell": {"a": 6.737, "c": 6.587}, "sites": [["Li", "1a", 0, 0, 0], ["Ba", "1d", "1/3", "2/3", 0.5], ["Sb", "1e", "2/3", "1/3", 0], ["Cl", "6l", 0.323, 0.0303, 0.7723]], "relaxed_in": "r²SCAN+rVV10", "starting_structure": "a calculated one from the Alexandria database"}, "values": {"electron_mass_mₑ": 0.97, "electron_masses_by_direction_mₑ": {"in the ab plane": 1.1, "along c": 0.81}, "electron_density_of_states_mass_mₑ": 1.4, "effective_density_of_conduction_states_at_300_K_per_cm3": 4.3e+19, "conduction_bottom_at": "near k = (0.67, −0.33, 0.24)", "distance_to_the_next_conduction_band_eV": 0.21, "hole_mass_mₑ": 5.5, "hole_masses_by_direction_mₑ": {"in the ab plane": 10, "along c": 2.9}, "hole_density_of_states_mass_mₑ": 5.6, "effective_density_of_valence_states_at_300_K_per_cm3": 3.3e+20, "valence_top_at": "A", "distance_to_the_next_valence_band_eV": 1.21}, "ground_state": {"method": "r²SCAN+rVV10", "program": "our DFT code", "energy_above_hull_meV_per_atom": 68, "magnetic_order": "none"}, "repeats": [{"of": "a calculation of effective masses", "report": ["Carrier masses, on the structure that our DFT code relaxed, by BoltzTraP2 on VASP's bands in r²SCAN+rVV10 without spin–orbit coupling, whose gap is 3.56 eV. They are averaged over the carriers in all of a band edge's valleys at 300 K, with one relaxation time. Below, k is in the reciprocal axes of the conventional cell.", "Electrons, whose edge lies at a point near k = (0.67, −0.33, 0.24): 1.08 mₑ in the ab plane and 0.81 along c, with a harmonic mean of 0.97. Their density-of-states mass, with all bands and valleys, is 1.43 mₑ. At the edge's own wavevector, the next band lies 0.35 eV higher. Among the states within 0.1 eV of the edge, that vertical distance falls to about 0.21 eV.", "Holes, whose edge lies at A: 10.1 mₑ in the ab plane and 2.87 along c, with a harmonic mean of 5.50. Their density-of-states mass, with all bands and valleys, is 5.51 mₑ. At the edge's own wavevector, the next band lies 1.41 eV lower. Among the states within 0.1 eV of the edge, that vertical distance falls to about 1.22 eV.", "Each run chooses its own uniform k-mesh, which here has 252 points, so part of any difference from another run may be the mesh's."], "run_times": {"this_calculation": ["BoltzTraP2, band interpolation and Boltzmann transport (9 atoms, 4 bands, 191 irreducible k-points): 5 s on 4 vCPUs (AMD EPYC)."]}}], "run_times": {"this_property": ["Our DFT code, r²SCAN+rVV10 single point with band energies, 3 runs (9 atoms, 4×4×4 k-mesh): from 4 s (bands at 1 k-point) to 29 s (bands at 50 k-points) on 4 vCPUs, summing to 43 s.", "Our DFT code, r²SCAN+rVV10 single point with band energies, 3 runs (9 atoms, 4×4×4 k-mesh): from 12 s (bands at 136 k-points) to 18 s (bands at 320 k-points) on 16 vCPUs (Intel Xeon), summing to 46 s.", "BoltzTraP2, band interpolation and Boltzmann transport (9 atoms, 4 bands, 191 irreducible k-points): 5 s on 4 vCPUs (AMD EPYC).", "Together these used 15 vCPU-minutes."]}}